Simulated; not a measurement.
{"formula": "CaY2Zn", "space_group": "P4mm", "property": "a calculation that gave no result", "of": {"calculation": "magnetocrystalline anisotropy", "settings": {"functional": "r2SCAN", "self-consistent": false}}, "method": {"name": "magnetocrystalline anisotropy, for the crystal as relaxed in r²SCAN", "program": "dft"}, "notes": ["The remaining notes are on the crystal's structure and ground state.", "r²SCAN can give a metal moments that are too large, or that the real one lacks, and can choose the wrong order."], "caution": "The crystal's structure or ground state is in some doubt; see the notes after the results.", "structure": {"cell": {"a": 3.611, "c": 9.139}, "sites": [["Ca", "1a", 0, 0, 0], ["Y", "1a", 0, 0, 0.3942], ["Y", "1b", 0.5, 0.5, 0.6686], ["Zn", "1b", 0.5, 0.5, 0.2127]], "relaxed_in": "r²SCAN", "starting_structure": "a calculated one from the Alexandria database"}, "ground_state": {"method": "r²SCAN", "program": "dft", "energy_above_hull_meV_per_atom": 88, "magnetic_order": "antiferromagnetic", "kind_of_order_is_decided_in_this_method": false}, "notes_on_the_results": {"notes": ["The anisotropy is not settled, since the spins' response to spin–orbit coupling could not be solved.", "The remaining notes are on the crystal's structure and ground state.", "The magnetic order is undecided, since the lowest states are too close to rank with confidence."]}, "run_times": {"this_calculation": ["r²SCAN single point with force-theorem magnetic anisotropy, stopped by an error (8 atoms, 162 k-points, spin-polarised): 74 s on 16 vCPUs (Intel Xeon)."]}}